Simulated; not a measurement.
{"guest": "Ta", "face": "Mo₃Si(110)", "about": "Ta in place of Si, from the face inwards. That bears on whether it gathers at the face of a growing film of Mo3Si, or is buried in it. The face was cut from the crystal with a = 4.89 Å, with Si outermost.", "method": "Plane-wave PAW DFT in VASP 6.6.1, with its usual datasets at 450 eV. rev-vdW-DF2 made the structures, from the proposals of the learned potential PET-MAD. RPBE, BEEF-vdW and r²SCAN+rVV10 are single points on those, with all lengths scaled to each one's own lattice. The face is an ideal one, in a small cell with no other defect, and energies are electronic unless they say otherwise. The slab is Mo36Si16, 10.1 Å thick with its lowest 16 atoms held, in a cell of 0.68 nm² by 23.9 Å. Its k-mesh is 3×3 for structures and 4×4 shifted for energies, which are extrapolated from a Gaussian smearing of 0.2 eV, and have a dipole correction. The slab's runs have no spin, and each state was tested for a magnet from one start in rev-vdW-DF2. Against rev-vdW-DF2's, lengths are +0.8% in RPBE, +0.4% in BEEF-vdW, -0.2% in r²SCAN+rVV10. The guest is counted from solid Ta, and the atom that it replaces from solid Si, which needn't be in equilibrium with this compound.", "search": "One Si atom was replaced in each of 2 of its planes. At each site, PET-MAD relaxed 32 starts up to 1.5 Å off the site, and DFT the lowest one or two that stayed within 2.4 Å of it and left the other atoms on theirs. Any structure in which whole planes of the film had slid was set aside, even if lower, since these values are for the unfaulted film. The guest may be lower between the atoms, on top of the face, or where a neighbour has filled the site, none of which is sought here, and nor is any barrier.", "known_errors": ["Our check against measurements, mostly quoted ones, had only lone atoms in pure metals, with no halogen and only two on a lattice site. It added the interstitials' zero-point energies. For the deepest H's energy against the enthalpy of solution in the bulk, in 14 cases (H), rev-vdW-DF2 was off by a mean 0.11 eV (24% of their mean size), and by 21% in the changes between them, which met our mark. The first figure is 42% in RPBE, 52% in BEEF-vdW and 23% in r²SCAN+rVV10. For the face's state against the deepest, beside the enthalpy of segregation, in 15 cases (C, S, Si and H), rev-vdW-DF2 was off by a mean 0.29 eV (23% of their mean size), and by 56% in the changes between them, which missed our mark. The first figure is 25% in RPBE, 25% in BEEF-vdW and 30% in r²SCAN+rVV10. Those on a lattice site were off by 0.70 eV (50%) and 0.75 eV (79%), against measurements that we had marked beforehand as weak.", "In random samples, the differences between a case's states and tops moved by a mean 0.01 eV (1% of their mean size) and at most 0.10 eV, in 174 cases, with two more k-points each way in rev-vdW-DF2. Lone atoms' formation energies then moved by a mean 0.01 eV (1% of their mean size) and at most 0.14 eV, in 171 cases. The Bader charges' grid wasn't tested.", "Our DFT code, a second code with its own datasets, differed on the energies between states and tops by a mean 0.02 eV (1% of their mean size) and at most 0.14 eV, in 122 cases, and in r²SCAN+rVV10 by a mean 0.02 eV (1% of their mean size) and at most 0.15 eV, in 122 cases. It didn't repeat the formation energies.", "On lattice sites, a larger slab moved those differences in rev-vdW-DF2 by a mean 0.11 eV (13% of their mean size) and at most 0.53 eV, in 18 cases, and the formation energies by a mean 0.09 eV (5% of their mean size) and at most 0.59 eV, in 20 cases.", "Between the atoms, a larger slab moved those differences in rev-vdW-DF2 by a mean 0.08 eV (4% of their mean size) and at most 0.37 eV, in 9 cases, and the formation energies by a mean 0.05 eV (4% of their mean size) and at most 0.20 eV, in 9 cases.", "With three times the starts, on the same potential, 1 of 119 states and 1 of 15 tops were new or over 0.05 eV lower."], "sites": [{"site_under_the_outermost_atoms_Å": 0.0, "the_guest_lies": "in the site", "formation_energy_eV": {"rev-vdW-DF2": 2.33, "RPBE": 2.32, "BEEF-vdW": 2.35, "r²SCAN+rVV10": 2.57, "range": "0.25 eV, 10% of their mean size", "signs": "agree"}, "energy_over_that_at_3.2_Å_eV": {"rev-vdW-DF2": 0.65, "RPBE": 0.65, "BEEF-vdW": 0.64, "r²SCAN+rVV10": 0.73, "range": "0.09 eV, 13% of their mean size", "signs": "agree"}, "in_rev-vdW-DF2": {"move_off_the_site_Å": 0.24, "height_over_the_clean_face's_outermost_atoms_Å": 0.23, "nearest_neighbours_Å": {"Mo": [2.64, 2.64, 2.65, 2.71, 2.88, 2.88]}, "bader_charge_e": 0.27, "largest_move_of_a_film_atom_Å": 0.08, "it_and_its_neighbours_Å": "Ta 0.00 0.00 0.23; Mo -0.91 -2.35 -0.58; Mo 1.91 1.64 -0.58; Mo 0.66 -0.46 -2.30; Mo 2.12 -1.50 -0.54; Mo -2.26 0.09 -1.56; Mo -0.84 2.10 -1.56"}}, {"site_under_the_outermost_atoms_Å": 3.2, "the_guest_lies": "in the site", "formation_energy_eV": {"rev-vdW-DF2": 1.68, "RPBE": 1.67, "BEEF-vdW": 1.71, "r²SCAN+rVV10": 1.84, "range": "0.17 eV, 10% of their mean size", "signs": "agree"}, "in_rev-vdW-DF2": {"move_off_the_site_Å": 0.08, "height_over_the_clean_face's_outermost_atoms_Å": -3.16, "nearest_neighbours_Å": {"Mo": [2.7, 2.75, 2.75, 2.78, 2.79, 2.79, 2.81, 2.81, 2.83, 2.83, 2.83, 2.84]}, "bader_charge_e": 0.55, "largest_move_of_a_film_atom_Å": 0.13, "it_and_its_neighbours_Å": "Ta 0.00 0.00 -3.16; Mo -2.09 1.48 -2.30; Mo 2.14 0.00 -1.43; Mo 0.72 -2.02 -1.43; Mo 2.14 -1.51 -4.09; Mo 2.13 1.55 -4.07; Mo -0.75 -2.53 -4.07; Mo 0.63 2.62 -2.34; Mo -2.26 -1.46 -2.34; Mo -0.74 2.02 -4.99; Mo -2.15 0.02 -4.99; Mo 0.73 -0.52 -5.84; Mo -0.69 0.49 -0.45"}}], "run_times": ["rev-vdW-DF2 single points on a crystal at several volumes in VASP, 3 runs (1 to 8 atoms): 395 to 710 s each on 16 vCPUs (AMD EPYC).", "RPBE single points on a crystal at several volumes in VASP, 3 runs (1 to 8 atoms): 23 to 120 s each on 16 vCPUs (AMD EPYC).", "BEEF-vdW single points on a crystal at several volumes in VASP, 3 runs (1 to 8 atoms): 386 to 517 s each on 16 vCPUs (AMD EPYC, Intel Xeon).", "r²SCAN+rVV10 single points on a crystal at several volumes in VASP, 3 runs (1 to 8 atoms): 97 to 455 s each on 16 vCPUs (AMD EPYC).", "a search with the learned potential PET-MAD, 3 runs (52 atoms): 41 to 77 s each on 16 vCPUs (AMD EPYC).", "rev-vdW-DF2 relaxation of a slab in VASP, with the learned potential PET-MAD choosing the steps, 4 runs (52 atoms): 648 to 1,158 s each on 16 vCPUs (AMD EPYC).", "rev-vdW-DF2 single point on a slab in VASP, with Bader's charges by critic2, 3 runs (52 atoms): 678 to 880 s each on 16 vCPUs (AMD EPYC, Intel Xeon).", "RPBE, BEEF-vdW and r²SCAN+rVV10 single points on a slab in VASP, 3 runs (52 atoms): 2,684 to 3,568 s each on 16 vCPUs (AMD EPYC, Intel Xeon).", "rev-vdW-DF2 test for spin in VASP, 3 runs (52 atoms): 1,137 to 1,836 s each on 16 vCPUs (AMD EPYC, Intel Xeon)."]}